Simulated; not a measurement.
{"formula": "Mg4Al", "space_group": "Immm", "property": "surface energy and work function", "of": {"face": "(1 1 0)", "termination": "Mg4Al, with Mg4Al at 2.54 Å beneath it as cut"}, "method": {"name": "r²SCAN on a slab", "program": "dft", "known_error": "In our r²SCAN tests, work functions were 0.2 eV too low on average and up to 0.7 (37 faces of 16 crystals), and five elements' mean surface energies within 21% of measurement; compounds' are untested."}, "notes": ["The surface stress is rough: in our test on one face of a metal, it went from 0.8 to 1.9 N/m with the mesh and the thickness.", "The cut breaks 24.0 Mg–Mg (3.12 to 3.13 Å), 9.6 Mg–Al (3.05 Å) and 2.4 Al–Al (3.13 Å) bonds per nm², for the two new faces together.", "The slab is bare and stoichiometric. A learned potential (PET-OMat) chose its cut and starting positions, from which r²SCAN relaxed it. A reconstruction may have been missed, and no other thickness was tried."], "structure": {"cell": {"a": 3.13, "b": 4.33, "c": 15.582}, "sites": [["Mg", "4i", 0, 0, 0.1979], ["Mg", "4i", 0, 0, 0.4052], ["Al", "2a", 0, 0, 0]], "relaxed_in": "r²SCAN", "starting_structure": "a calculated one from the Alexandria database", "slab": {"atoms": 30, "thickness_A": 15.2, "surface_cell": {"a": 5.34, "b": 8.24, "gamma": 108.9}}}, "values": {"surface_energy_J_per_m2": 0.6, "work_function_eV": 3.75, "tensile_surface_stress_averaged_over_directions_N_per_m": 1.0, "outer_atoms_move_out_from_slab_middle_A": {"Mg": 0.06, "Al": -0.19}}, "ground_state": {"method": "r²SCAN", "program": "dft", "energy_above_hull_meV_per_atom": 35, "magnetic_order": "none"}, "run_times": {"this_property": ["The learned potential PET-OMat, first guess at the structure, which DFT may not use (5 atoms): 7 s on 4 vCPUs (AMD EPYC).", "The learned potential PET-OMat, screening and relaxations of candidate slabs, 4 runs (at most 112 atoms): from 21 s (1 face) to 75 s (13 faces) on 16 vCPUs, summing to 2.6 min.", "r²SCAN relaxation in a fixed cell, 3 runs (cell with vacuum, 4 steps): from 15 s (10 atoms, 108 k-points) to 25 s (30 atoms, 49 k-points) on 16 vCPUs (Intel Xeon), summing to 61 s.", "r²SCAN single point, 3 runs: from 15 s (5 atoms, 3,146 k-points) to 31 s (20 atoms, 126 k-points, cell with vacuum) on 16 vCPUs, summing to 73 s.", "r²SCAN single point, 3 runs: from 30 s (10 atoms, 234 k-points, cell with vacuum) to 54 s (5 atoms, 2,106 k-points) on 4 vCPUs (Intel Xeon), summing to 2.2 min.", "Together these used 87 vCPU-minutes.", "These runs were for 3 cuts of its faces together."]}}